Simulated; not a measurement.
{"formula": "CsSnBr3", "space_group": "Pm-3m", "property": "phonon spectrum", "method": {"name": "harmonic phonons by finite displacements in r²SCAN+rVV10", "program": "Our DFT code for the forces and phonopy 4.13 for the interpolation, with our own scripts for the force constants and sums", "known_error": "In our tests of r²SCAN, 11 of 136 crystals with a measured structure had an imaginary mode, and in 7 crystals whose lowest mode was at 20i to 73i cm⁻¹, VASP's lay within 9 cm⁻¹ of it."}, "notes": ["The force constants are from frozen waves at 5 distinct wavevectors, on a superlattice that is at least 16 Å across.", "The LO–TO splitting is from Born charges and ε∞ found by perturbation theory in our DFT code with r²SCAN.", "The optical frequencies at Γ are without the shift of the longitudinal modes.", "The zone's boundary is listed only where a wave doubles the cell.", "The dispersion's lines are in the reciprocal axes of the conventional cell, and run from Γ up to the wave that doubles the primitive cell. A point with * is interpolated, which is least sure for the lowest branches, and can make a real mode imaginary. At ζ = 0 the longitudinal modes have their shift for that direction.", "A negative frequency is an imaginary one.", "The values leave out spin–orbit coupling.", "The remaining notes are on the crystal's structure and ground state.", "A real form can lie above another if it is made at high pressure or temperature. DFT can also misrank two forms, as r²SCAN puts rutile above anatase, and hcp Co above bcc.", "The ground state's two gaps alone don't show whether spin–orbit coupling has inverted the bands.", "With spin–orbit coupling a gap in r²SCAN+rVV10 is usually too narrow, unless the bands are inverted, so it needn't be nearer the real one than the gap without."], "caution": "Some of these results are doubtful; see the notes after them.", "structure": {"cell": {"a": 5.773}, "sites": [["Cs", "1a", 0, 0, 0], ["Sn", "1b", 0.5, 0.5, 0.5], ["Br", "3c", 0, 0.5, 0.5]], "relaxed_in": "r²SCAN+rVV10", "starting_structure": "a calculated one from the Materials Project"}, "values": {"has_imaginary_modes": true, "most_imaginary_frequency_cm-1": -23, "most_imaginary_at": "R", "highest_frequency_cm-1": 175, "optical_frequencies_at_gamma_cm-1": [28, 28, 28, 36, 36, 36, 49, 49, 49, 58, 58, 58], "highest_longitudinal_frequency_at_gamma_cm-1": 162, "frequencies_at_zone_boundary_cm-1": {"R": [-23, -23, -23, 28, 28, 28, 65, 65, 65, 126, 126, 126, 143, 143, 163], "M": [-22, 25, 28, 28, 37, 42, 42, 43, 43, 67, 68, 126, 126, 143, 160], "X": [24, 24, 25, 25, 42, 43, 43, 43, 46, 48, 48, 63, 63, 129, 156]}, "dispersion_cm-1": {"(ζ, 0, 0)": {"ζ = 0": [0, 0, 0, 28, 28, 30, 36, 36, 36, 49, 49, 51, 58, 58, 162], "ζ = 1/8*": [14, 14, 17, 29, 29, 33, 37, 37, 37, 53, 53, 58, 62, 62, 168], "ζ = 1/4*": [20, 20, 30, 30, 31, 39, 39, 39, 40, 56, 56, 67, 67, 77, 175], "ζ = 3/8*": [23, 23, 29, 29, 40, 41, 41, 42, 44, 52, 52, 65, 65, 106, 170], "ζ = 1/2": [24, 24, 25, 25, 42, 43, 43, 43, 46, 48, 48, 63, 63, 129, 156]}, "(ζ, ζ, 0)": {"ζ = 0": [0, 0, 0, 28, 28, 30, 36, 36, 36, 49, 49, 51, 58, 58, 162], "ζ = 1/8*": [16, 18, 24, 30, 30, 33, 36, 38, 41, 56, 60, 62, 66, 85, 166], "ζ = 1/4*": [19, 23, 28, 31, 35, 38, 39, 40, 54, 60, 76, 83, 85, 124, 171], "ζ = 3/8*": [-14, 24, 28, 30, 38, 41, 42, 42, 52, 65, 72, 111, 111, 143, 167], "ζ = 1/2": [-22, 25, 28, 28, 37, 42, 42, 43, 43, 67, 68, 126, 126, 143, 160]}, "(ζ, ζ, ζ)": {"ζ = 0": [0, 0, 0, 28, 28, 30, 36, 36, 36, 49, 49, 51, 58, 58, 162], "ζ = 1/8*": [19, 19, 27, 30, 30, 33, 35, 42, 42, 62, 62, 65, 88, 88, 164], "ζ = 1/4": [20, 20, 22, 27, 27, 28, 54, 54, 55, 88, 88, 92, 131, 131, 169], "ζ = 3/8*": [-14, -13, -13, 28, 28, 28, 62, 62, 63, 112, 112, 115, 147, 147, 168], "ζ = 1/2": [-23, -23, -23, 28, 28, 28, 65, 65, 65, 126, 126, 126, 143, 143, 163]}}, "density_of_states": {"bin_width_cm-1": 10, "percent_of_modes": [1, 3, 21, 14, 8, 10, 9, 4, 3, 2, 5, 3, 5, 2, 3, 0, 5, 2], "percent_imaginary": 2.8}, "mean_frequency_cm-1": null, "zero_point_energy_meV_per_atom": null, "vibrational_entropy_J_per_K_mol_atoms": null, "isochoric_heat_capacity_J_per_K_mol_atoms": null}, "ground_state": {"method": "r²SCAN+rVV10", "program": "our DFT code", "energy_above_hull_meV_per_atom": 6, "magnetic_order": "none"}, "notes_on_the_results": {"notes": ["There are imaginary modes at 2 of the 5 wavevectors that were calculated. The lowest calculated mode is 23i cm⁻¹ at R. It has 100% of its kinetic energy on Br. Br moves furthest. So the crystal would probably distort at 0 K, unless zero-point motion prevents it. Heat can make such a structure stable, which harmonic phonons can't show.", "The sums over the modes don't count as values, since they need every mode to be real. With every imaginary mode, which is 2.8% of all, taken as a real one of the same size, the sums over the zone give a mean frequency of 64 cm⁻¹, a zero-point energy of 11.9 meV per atom, and at 298 K an entropy of 60.4 and a heat capacity of 24.7 J/(K·mol of atoms). The lowest gap in the spectrum runs from 149 to 156 cm⁻¹.", "The remaining notes are on the crystal's structure and ground state.", "Another structure of this formula, one from the Materials Project in space group Pnma, lies 6 meV per atom below the crystal.", "In r²SCAN+rVV10, a gap as narrow as this crystal's is often half the real one, or less."]}, "run_times": {"this_property": ["Our DFT code, r²SCAN+rVV10 single point, 4 runs: from 5 s (5 atoms, 432 k-points) to 1.7 min (20 atoms, 108 k-points) on 4 vCPUs, summing to 3.9 min.", "Our DFT code, r²SCAN+rVV10 single point, 4 runs: from 8 s (5 atoms, 432 k-points) to 23 s (10 atoms, 216 k-points) on 16 vCPUs, summing to 58 s.", "Our DFT code, r²SCAN+rVV10 single point, 4 runs: from 3 s (10 atoms, 216 k-points) to 4 s (20 atoms, 108 k-points) on one H100 GPU, summing to 13 s.", "Our DFT code, r²SCAN DFPT permittivity and Born charges with their ground state (5 atoms, 256 k-points, further k-points of its own for the field's response): 43 s on 4 vCPUs (AMD EPYC 9R45).", "phonopy, phonon spectrum and thermal properties from given force constants (5 atoms): 2 s on 4 vCPUs (AMD EPYC).", "phonopy, phonon density of states from given force constants (5 atoms): 2 s on 4 vCPUs (AMD EPYC).", "phonopy, phonon dispersion from given force constants (5 atoms): 1 s on 4 vCPUs (AMD EPYC).", "Together these used 34 vCPU-minutes and 13 s of an H100."]}}